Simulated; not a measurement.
{"formula": "Tl2U3WO12", "space_group": "P-1", "property": "relaxed structure and formation energy", "method": {"name": "r²SCAN+U (U = 1 eV on uranium and 3 eV on W)", "program": "dft", "known_error": "On oxides and halides of Ce and uranium in our tests, it missed measured formation enthalpies by 0.04 eV per atom on average."}, "notes": ["A learned potential took the relaxation's first steps, and DFT finished it. No distortion of lower symmetry was looked for, except any that an order of spins or orbitals brings, so the crystal may be unstable against one.", "The values with spin–orbit coupling rest on a further run, with no atom moved and the spins started along c. All the others leave it out.", "The hull is built from a list of measured and predicted phases of these elements, in the same method. Most of those were relaxed by a learned potential and then loosely by DFT, which in a few left the potential's cell as it was.", "The energies of the metals with a U, and of O₂, F₂ and Cl₂, each have a shift that is fitted to measured formation enthalpies.", "A label such as U1 counts that element's sites, in the structure's order.", "Our list of phases has no other structure of this formula, so none was compared.", "The moments on uranium are the spins alone, without the orbital moment, which opposes the spin and is usually as large or larger. The real moments on uranium, and their order, may be quite different, or they may vanish.", "Uranium has no stable isotope, so this crystal is radioactive.", "Its gap is called direct or indirect in the zone of the magnetic cell, which is twice as large as the crystal's primitive cell and folds its bands.", "The formation energy isn't corrected for spin–orbit coupling.", "In our tests on UO₂, CeO₂ and CeF₃, the gap in r²SCAN+U was about 1 to 3 eV too narrow (against the measured gaps in Chen and Kaltsoyannis, J. Phys. Chem. C 126, 11426, 2022; Lukens et al., Chemical Science, 2023; and Itoh et al., Journal of Luminescence, 2009).", "With spin–orbit coupling a gap in r²SCAN+U is usually too narrow, so it needn't be nearer the real one than the gap without.", "r²SCAN+U can choose the wrong magnetic order, or give one to a crystal that really has none.", "With a U, an order of the d orbitals can distort a crystal far more than it really does."], "caution": "Some of these results are doubtful; see the notes after them.", "values": {"formation_energy_eV_per_atom": -2.692, "energy_above_hull_meV_per_atom": 49, "band_gap_eV": 1.54, "gap_is_direct": true, "least_direct_gap_eV": 1.54, "density_g_per_cm3": 7.35, "volume_Å3_per_atom": 18.8, "magnetic_order": "antiferromagnetic", "kind_of_order_is_decided_in_this_method": true, "net_moment_μB_per_formula_unit": 0.0, "band_gap_with_spin_orbit_eV": 1.22, "dimensions_of_bonding": 3, "is_polar": false, "nearest_neighbours_Å": {"W–O": 1.91, "U–O": 2.03, "Tl–O": 2.81}, "neighbours": {"Tl": "6 O at 2.81 to 3.04 Å", "U1 and U3": "6 O at 2.11 to 2.20 Å [UO₆ octahedron, angles 83 to 97°]", "U2": "6 O (2 at 2.03, 2 at 2.07 and 2 at 2.15 Å) [UO₆ octahedron, angles 85 to 95°]", "W": "6 O (4 at 1.91 and 2 at 1.92 Å) [WO₆ octahedron]", "O1, O2 and O5": "2 U at 2.03 to 2.20 Å (136 to 141° apart) and 1 Tl at 2.95 to 3.04 Å", "O3, O4 and O6": "1 W at 1.91 to 1.92 Å, 1 U at 2.15 to 2.16 Å and 1 Tl at 2.81 to 3.04 Å"}, "shortest_distances_of_other_pairs_Å": {"Tl–W": 3.64, "Tl–U": 3.77, "U–W": 3.86, "U–U": 3.93}, "lowest_mixture_of_other_formulas": [{"formula": "U13O34", "space_group": "Amm2", "share_of_atoms": 0.402, "formation_energy_eV_per_atom": -3.41, "structure_is_from": "the Materials Project"}, {"formula": "Tl2W2O7", "space_group": "P2_1/c", "share_of_atoms": 0.306, "formation_energy_eV_per_atom": -1.925, "structure_is_by_analogy": true}, {"formula": "Tl2U2O7", "space_group": "Imma", "share_of_atoms": 0.165, "formation_energy_eV_per_atom": -2.617, "structure_is_by_analogy": true}, {"formula": "TlUO3", "space_group": "Pm-3m", "share_of_atoms": 0.128, "formation_energy_eV_per_atom": -2.745, "structure_is_from": "the Materials Project"}], "energy_above_that_mixture_meV_per_atom": 49}, "structure": {"cell": {"a": 7.716, "b": 7.734, "c": 7.744, "alpha": 61.52, "beta": 61.14, "gamma": 62.12}, "sites": [["Tl", "2i", 0.1847, 0.6953, 0.4644], ["U", "1a", 0, 0, 0], ["U", "1e", 0.5, 0.5, 0], ["U", "1f", 0.5, 0, 0.5], ["W", "1d", 0.5, 0, 0], ["O", "2i", 0.1777, 0.0623, 0.6807], ["O", "2i", 0.1974, 0.675, 0.0765], ["O", "2i", 0.2117, 0.0476, 0.0655], ["O", "2i", 0.4431, 0.9404, 0.2898], ["O", "2i", 0.446, 0.3242, 0.3112], ["O", "2i", 0.4492, 0.2857, 0.9406]], "relaxed_in": "r²SCAN+U (U = 1 eV on uranium and 3 eV on W)", "before_relaxation": {"source": "a calculated one from the Alexandria database", "space_group": "R-3m", "cell": {"a": 7.88, "c": 18.811}, "sites": [["Tl", "6c", 0, 0, 0.3929], ["U", "9d", 0.5, 0, 0.5], ["W", "3a", 0, 0, 0], ["O", "18h", 0.1174, 0.8826, 0.9412], ["O", "18h", 0.1303, 0.8697, 0.1919]]}}, "notes_on_the_results": {"notes": ["The crystal's relaxation began in space group R-3m with 18 atoms in the primitive cell, and didn't keep that symmetry.", "Through its 6 O, Tl shares faces with 2 U and 1 W, and corners with 3 U. Through their 6 O, U1 and U2 each share faces with 2 Tl, and corners with 4 U (U–O–U 136 to 141°) and 2 W. Through its 6 O, U3 shares corners with 6 Tl, 4 U (U–O–U 136 to 138°) and 2 W. Through its 6 O, W shares faces with 2 Tl, and corners with 6 U.", "The formation energy is relative to hcp Tl, uranium's fitted energy, W's fitted energy and O₂'s fitted energy.", "Occupations of the f and d shells' natural orbitals, out of 1 for each spin, with U = 1 eV on uranium and 3 eV on W: U1, majority 0.99, 0.26, 0.22, 0.18, 0.09, 0.08, 0.07 and minority 0.19, 0.17, 0.14, 0.09, 0.07 × 2, 0.00; U2, 0.33, 0.29, 0.22, 0.15, 0.13 × 2, 0.00 in both spins; U3, majority 0.99, 0.24, 0.21, 0.20, 0.08 × 2, 0.07 and minority 0.18, 0.16, 0.15, 0.08, 0.07 × 2, 0.00; W, 0.40 × 2, 0.33, 0.32 × 2 in both spins. These 5f orbitals are found without spin–orbit coupling, which would mix them, so the real states are combinations of them.", "The electrons with a U may settle in several states, and this is the lowest that a search found in this cell. The orbitals with a U have less symmetry than the starting structure, and the atoms were free to follow.", "Its band edges weren't searched for again with spin–orbit coupling, so its gap with that may be too wide."]}, "run_times": {"relaxation_and_ground_state": ["The learned potential PET-OMat, first guess at the structure, which DFT may not use (18 atoms): 10 s on 4 vCPUs (AMD EPYC).", "r²SCAN+U single point, 4 runs (18 atoms, 3×3×3 k-mesh): from 34 s to 1.7 min (both of those: spin-polarised) on 4 vCPUs (Intel Xeon), summing to 4.8 min.", "r²SCAN+U single point, 20 runs (spin-polarised): from 25 s (18 atoms, 3×3×3 k-mesh, light settings) to 5.2 min (36 atoms, 72 k-points) on 16 vCPUs, summing to 25 min.", "r²SCAN+U search for the lowest filling of the orbitals, 3 runs (spin-polarised, light settings): from 1.7 min (36 atoms, 4 k-points) to 7.2 min (18 atoms, 2×2×2 k-mesh) on 4 vCPUs (Intel Xeon), summing to 14 min.", "r²SCAN+U relaxation, 2 runs (18 atoms, spin-polarised): 9.8 min (4×4×4 k-mesh, 17 steps) and 13 min (60 k-points, 21 steps) on 16 vCPUs (Intel Xeon).", "r²SCAN+U single point with band energies, 3 runs (36 atoms, spin-polarised): from 2.0 min (12 k-points, bands at 11 k-points) to 6.2 min (72 k-points, bands at 52 k-points) on 16 vCPUs (Intel Xeon), summing to 13 min.", "r²SCAN+U+SOC single point with band energies (36 atoms, 12 k-points, bands at 11 k-points): 13 min on 16 vCPUs (Intel Xeon).", "Together these used 21 vCPU-hours."]}}